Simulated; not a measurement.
{"material": "amorphous Hf₈₄La₁₆ oxide", "family": "amorphous high-κ oxides", "design": {"base": "Hf", "second": "La", "second_percent": 16, "third": null, "third_percent": 0, "fourth": null, "fourth_percent": 0, "nitrogen": 0}, "nominal_atomic_percent": {"Hf": 28.77, "La": 5.48, "O": 65.75}, "method": "One cell of this glass, which learned potentials quenched from the melt and DFT then relaxed. One cell's values scatter about the glass's. Springs kept the hot anions from pairing. So fast a quench leaves more disorder than a real glass has, and the composition may really crystallise or unmix. VASP then calculated the cells in r²SCAN+rVV10 at one k-point, without spin. A cell counts as relaxed if no force is over 0.15 eV/Å. A learned potential proposes how the ions follow a strain or a field, and directions in which it slides are pinned. That can leave one cell's modulus a fifth too high. The moduli are Voigt's averages, an upper bound. Neighbours are counted within 1.32 times the cation's usual distance to its three nearest anions, and their means are over the cations. The mean bond length averages each kind of bond's median. The formation energy is from the elements' crystals and molecules, whose runs had their own cutoff and k-meshes, with no correction. The electrons' responses are plain r²SCAN's. The spectrum is of independent electrons on a finer mesh, with the empty bands raised by HSE06's shift. Tauc's line is fitted where α is 30,000 to 200,000 per cm, and no gap is given where it ends well below the cells' lowest transitions. The index is at 633 nm, from ε∞ in a finite field, with that spectrum's dispersion.", "check_against_measurements": {"summary": "Against measurements on dense films and bulk glasses of oxides and oxynitrides, this method's mean error, and its root-mean-square error in a change, were: density 1% low and 5% (45 cases); Young's modulus 18% low and 21% (29 cases); index 1% high and 3% (34 cases); dielectric constant κ 3% low and 37% (76 cases); Tauc gap 13% low and 23% (31 cases, and 1 with no value). Over amorphous materials of all sorts, they were 1% high and 2% for 50 bond lengths, and 1% high and 13% for 53 coordination numbers. No formation energy or thermal conductivity was compared.", "properties": {"density": {"bar": "met", "least_change_taken_as_resolved": "12%"}, "Young's modulus": {"bar": "missed, with an error in a change of 21% (23% among films), against a bar of 11% and 64% for predicting no change", "least_change_taken_as_resolved": "26%"}, "refractive index": {"bar": "missed, with an error in a change of 4.1% among films, against a bar of 3.5% and 19% for predicting no change", "least_change_taken_as_resolved": "7%"}, "dielectric constant κ": {"bar": "missed, with an error in a change of 37% (45% among films), against a bar of 15% and 90% for predicting no change", "least_change_taken_as_resolved": "57%"}, "Tauc gap": {"bar": "missed, with an error in a change of 23%, against a bar of 9% and 39% for predicting no change", "least_change_taken_as_resolved": "26%"}, "mean bond length": {"bar": "missed, with an error in a change of 2.7% among films, against a bar of 2% and 22% for predicting no change", "least_change_taken_as_resolved": "4%"}, "mean coordination number": {"bar": "missed, with an error in a change of 13% (15% among films), against a bar of 10% and 69% for predicting no change", "least_change_taken_as_resolved": "17%"}}}, "atoms_in_the_cell": {"Hf": 29, "La": 4, "O": 64}, "density_g_per_cm3": 9.068, "youngs_modulus_gpa": 163.241, "mean_coordination": 6.455, "mean_bond_length_angstrom": 2.163, "formation_energy_ev_per_atom": -3.771, "static_dielectric_constant": 19.798, "refractive_index": 2.09, "tauc_gap_ev": 5.509, "bulk_modulus_gpa": 121.617, "shear_modulus_gpa": 63.951, "electronic_dielectric_constant": 4.245, "hse06_gap_between_levels_at_gamma_ev": 5.257, "failures": [], "structure_from_the_learned_potential": {"cubic_cell_side_angstrom": 10.758, "positions_angstrom": {"Hf": [[7.824, 4.608, 9.613], [9.246, 1.85, 1.533], [6.357, 3.702, 1.444], [2.524, 7.882, 9.291], [10.236, 2.369, 8.028], [1.797, 1.588, 6.149], [3.359, 4.887, 1.095], [8.321, 6.345, 3.184], [5.752, 7.205, 0.219], [8.266, 9.333, 1.814], [7.353, 8.747, 6.117], [4.527, 2.547, 9.129], [6.692, 0.797, 3.841], [2.209, 9.776, 4.349], [7.42, 0.095, 9.5], [8.65, 7.872, 9.461], [1.901, 4.738, 8.214], [4.818, 10.072, 7.106], [10.464, 9.338, 7.043], [3.501, 1.988, 3.147], [0.137, 10.128, 10.357], [1.594, 2.106, 0.346], [5.374, 4.317, 4.42], [7.011, 2.576, 7.035], [3.887, 10.462, 10.747], [2.348, 6.767, 5.525], [0.495, 7.435, 2.317], [9.711, 1.023, 4.858], [0.2, 5.138, 0.058]], "La": [[0.526, 4.095, 3.785], [9.636, 5.58, 6.681], [5.147, 8.314, 3.264], [5.186, 5.959, 7.559]], "O": [[8.049, 3.148, 0.212], [8.558, 3.861, 7.71], [1.672, 6.144, 1.15], [7.241, 8.859, 10.504], [4.728, 3.573, 0.148], [5.334, 1.449, 7.496], [9.771, 2.464, 3.35], [0.058, 0.557, 6.912], [1.273, 6.4, 3.837], [0.31, 0.716, 1.228], [4.619, 6.321, 1.773], [2.914, 6.8, 7.515], [10.708, 4.154, 8.885], [7.255, 7.339, 4.697], [0.239, 1.287, 9.569], [1.598, 2.731, 7.705], [8.756, 0.187, 3.157], [4.105, 6.575, 9.928], [6.409, 4.281, 6.089], [3.459, 8.273, 4.819], [10.467, 2.738, 5.9], [2.511, 2.783, 4.709], [3.785, 4.081, 8.033], [2.071, 9.409, 10.718], [9.924, 8.471, 0.447], [0.928, 0.592, 4.475], [3.771, 0.031, 3.618], [7.133, 2.063, 2.275], [9.447, 8.121, 3.05], [8.628, 0.179, 0.451], [6.074, 10.128, 5.247], [2.997, 1.37, 9.659], [3.026, 0.013, 6.304], [0.994, 8.465, 5.768], [5.615, 0.792, 10.145], [6.266, 3.687, 8.718], [0.894, 8.965, 8.617], [8.938, 7.801, 7.344], [4.725, 8.869, 0.856], [10.619, 3.27, 0.809], [7.134, 7.552, 1.918], [6.853, 4.831, 3.141], [4.539, 3.755, 2.574], [1.141, 5.24, 6.346], [9.915, 5.755, 1.858], [4.055, 5.606, 5.132], [8.986, 9.912, 5.674], [5.459, 8.134, 6.741], [7.796, 1.678, 5.375], [8.288, 1.505, 8.337], [6.968, 6.638, 9.055], [3.959, 9.419, 8.828], [1.188, 6.338, 9.349], [3.143, 1.071, 1.347], [9.315, 9.775, 8.944], [1.581, 9.0, 2.685], [6.805, 9.893, 7.867], [9.378, 5.339, 4.544], [6.804, 5.376, 0.436], [2.119, 4.057, 10.311], [6.495, 10.047, 2.525], [2.188, 3.35, 2.055], [5.258, 2.227, 4.351], [9.32, 6.015, 9.882]]}}, "structure_relaxed_by_dft": {"cubic_cell_side_angstrom": 10.735, "positions_angstrom": {"Hf": [[7.794, 4.592, 9.586], [9.224, 1.85, 1.524], [6.329, 3.669, 1.437], [2.508, 7.853, 9.298], [10.198, 2.364, 8.014], [1.787, 1.604, 6.146], [3.365, 4.921, 1.049], [8.316, 6.323, 3.162], [5.754, 7.191, 0.224], [8.252, 9.309, 1.813], [7.346, 8.722, 6.109], [4.513, 2.52, 9.104], [6.651, 0.79, 3.835], [2.23, 9.793, 4.35], [7.407, 0.089, 9.479], [8.64, 7.85, 9.446], [1.889, 4.729, 8.192], [4.801, 10.025, 7.071], [10.442, 9.328, 7.031], [3.488, 2.019, 3.133], [0.132, 10.112, 10.34], [1.596, 2.103, 0.348], [5.368, 4.341, 4.39], [6.975, 2.562, 7.008], [3.876, 10.435, 10.719], [2.344, 6.783, 5.518], [0.51, 7.445, 2.298], [9.68, 1.025, 4.834], [0.194, 5.128, 0.06]], "La": [[0.535, 4.099, 3.795], [9.612, 5.558, 6.68], [5.137, 8.257, 3.278], [5.164, 5.919, 7.542]], "O": [[8.034, 3.133, 0.202], [8.515, 3.841, 7.693], [1.675, 6.17, 1.118], [7.232, 8.844, 10.486], [4.698, 3.55, 0.138], [5.316, 1.416, 7.469], [9.739, 2.471, 3.341], [0.063, 0.56, 6.908], [1.308, 6.397, 3.81], [0.326, 0.71, 1.235], [4.626, 6.32, 1.803], [2.908, 6.777, 7.517], [10.658, 4.163, 8.848], [7.233, 7.32, 4.673], [0.223, 1.285, 9.553], [1.58, 2.729, 7.712], [8.745, 0.18, 3.143], [4.064, 6.493, 9.97], [6.38, 4.274, 6.076], [3.479, 8.311, 4.873], [10.441, 2.734, 5.898], [2.512, 2.799, 4.71], [3.764, 4.049, 8.006], [2.064, 9.388, 10.706], [9.918, 8.444, 0.454], [0.928, 0.612, 4.468], [3.796, 0.057, 3.613], [7.115, 2.021, 2.248], [9.433, 8.103, 3.045], [8.636, 0.164, 0.442], [6.062, 10.102, 5.254], [2.972, 1.351, 9.628], [3.015, 0.028, 6.298], [1.003, 8.463, 5.763], [5.602, 0.795, 10.123], [6.236, 3.657, 8.7], [0.879, 8.921, 8.609], [8.927, 7.778, 7.33], [4.72, 8.847, 0.845], [10.591, 3.257, 0.799], [7.13, 7.513, 1.888], [6.867, 4.799, 3.121], [4.525, 3.777, 2.56], [1.139, 5.24, 6.314], [9.906, 5.743, 1.858], [4.063, 5.65, 5.102], [8.973, 9.893, 5.655], [5.465, 8.092, 6.739], [7.769, 1.669, 5.357], [8.258, 1.49, 8.302], [6.95, 6.616, 9.045], [3.946, 9.377, 8.81], [1.162, 6.326, 9.322], [3.152, 1.073, 1.338], [9.295, 9.755, 8.924], [1.603, 8.993, 2.693], [6.792, 9.851, 7.86], [9.368, 5.344, 4.539], [6.763, 5.339, 0.433], [2.093, 4.059, 10.276], [6.487, 9.997, 2.536], [2.185, 3.359, 2.03], [5.254, 2.247, 4.324], [9.286, 5.997, 9.879]]}}, "run_times": ["melt and quench on the learned potential PET-MAD-S 1.6 (with VASP's single points, to correct its pressure), 6 runs (97 to 102 atoms): 6,612 to 7,772 s each on 4 vCPUs (AMD EPYC).", "r²SCAN+rVV10 relaxation in VASP, 6 runs (97 to 102 atoms): 569 to 2,387 s each on 16 vCPUs (AMD EPYC, Intel Xeon).", "r²SCAN response to a field in VASP, 4 runs (97 to 102 atoms): 2,082 to 3,278 s each on 16 vCPUs (AMD EPYC).", "r²SCAN+rVV10 force constants in VASP, 4 runs (97 to 102 atoms): 812 to 1,218 s each on 16 vCPUs (AMD EPYC).", "r²SCAN+rVV10 elastic constants in VASP, 6 runs (97 to 102 atoms): 1,247 to 2,516 s each on 16 vCPUs (AMD EPYC).", "HSE06 levels in VASP, 4 runs (97 to 102 atoms): 256 to 518 s each on 16 vCPUs (AMD EPYC, Intel Xeon).", "r²SCAN optical spectrum in VASP, 4 runs (97 to 102 atoms): 723 to 1,432 s each on 16 vCPUs (AMD EPYC, Intel Xeon)."]}